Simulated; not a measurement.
{"formula": "InGeO3", "space_group": "P-31m", "property": "point defect", "of": {"defect": "interstitial H"}, "method": {"name": "r²SCAN supercell at one k-point, searched from several starting structures in PBEsol, corrected for its size, and set against HSE06's band edges", "program": "VASP 6.6.1, with our DFT code for the band edges and the permittivity, and pydefect 0.10.1 for the correction", "known_error": "Hydrogen's levels were 0.07 eV from measured ones on average in eight semiconductors; formation energies were 0.5 eV off for Schottky and Frenkel pairs, nearly all in halides, and a like calculation of neutral oxygen vacancies was 0.8 eV off."}, "notes": ["Charges from +1 to −1 were calculated, in a supercell of 80 atoms whose images lie 10.6 Å apart. There, at one mean-value k-point, away from Γ, VASP relaxed twelve defect structures with PBEsol, and then, with r²SCAN, the best at each charge that the defect held. A relaxation stops, often at its first step in the second functional, once it is predicted to gain under 4 meV more in the first or 8 meV in the second, and that gain is counted. One that runs out of steps may have up to 50 meV left. The size correction (after Kumagai and Oba) uses a static permittivity of 7.9 to 10.6 by axis.", "Only its likeliest places were calculated, so a lower one may have been missed. Only the nearest neighbours are listed, so longer bonds may be left out. HSE06 often makes so wide a gap too narrow, by a few tenths of an eV or, in the widest, by over 2 eV, so levels may lie further from one edge or both than is given, and one just inside the true gap may be missed. The edges' error also passes into the formation energies of charged states, and of those with a shallow or localised carrier.", "The remaining notes are on the crystal's structure and ground state.", "The gap of an oxide of Zn, Cd, In or tetravalent Sn in r²SCAN is often half the real one."], "caution": "Some of these results are doubtful; see the notes after them.", "values": {"host_band_gap_eV": 2.74, "stable_charges": [1, 0], "transition_levels": [{"charges": "+1/0", "above_valence_band_eV": 2.69, "below_conduction_band_eV": 0.05, "kind": "shallow donor"}], "formation_energy_with_fermi_level_at_valence_band_top_eV": {"+1": -1.22, "0": 1.47}, "formation_energy_with_fermi_level_in_mid_gap_eV": 0.15, "growth_for_these_energies": {"favours_the_defect": "most", "chemical_potentials_from_elements_at_0_K_eV": {"H": -0.71}, "in_equilibrium_with": ["H₂ gas at 1000 K and 1 bar"]}}, "structure": {"cell": {"a": 5.316, "c": 5.959}, "sites": [["In", "2c", "1/3", "2/3", 0], ["Ge", "2e", 0, 0, 0.2967], ["O", "6k", 0.317, 0, 0.1973]], "relaxed_in": "r²SCAN", "starting_structure": "a calculated one from the Alexandria database"}, "ground_state": {"method": "r²SCAN", "program": "our DFT code", "energy_above_hull_meV_per_atom": 82, "magnetic_order": "none"}, "notes_on_the_results": {"notes": ["Aligned by the mean electrostatic potential, HSE06's valence-band top lies 0.55 eV below r²SCAN's, and its conduction-band bottom 0.25 eV above r²SCAN's, whose gap is 1.94 eV with the supercell's settings. Unless it is said below, a deep level stays put while those edges move, so its depth changes by that edge's shift.", "The level (+1/0) is shallow: no deeper state of its electron was found by a search that began in PBEsol, and a hydrogen-like model with a calculated band mass of 0.26 free-electron masses binds it by roughly 0.047 eV.", "At a charge of +1, it has 1 O at 0.97 Å.", "With the Fermi level at the valence-band top, the formation energy is 5.29 eV at a charge of −1. By these runs that charge is never stable, and in a larger cell the defect may not keep it.", "H₂ is taken as no richer than at 1000 K and 1 bar, and all else is at 0 K. Steam and hydrogen's other gaseous compounds are counted only as solids at 0 K, so in a crystal that hydrogen reduces easily the true formation energy is higher. With the Fermi level less than 1.22 eV above the valence-band top its energy is below zero, so it would form until it had pushed the Fermi level back."]}, "run_times": {"this_property": ["Our DFT code, r²SCAN single point (10 atoms, 81 k-points): 6 s on 4 vCPUs (AMD EPYC).", "Our DFT code, HSE06 single point with band energies (10 atoms, 81 k-points, bands at 2 k-points): 32 s on 16 vCPUs (AMD EPYC).", "Our DFT code, r²SCAN single point with band energies (10 atoms, 180 k-points, bands at 4 k-points): 7 s on 4 vCPUs (AMD EPYC).", "Our DFT code, r²SCAN DFPT Γ-point phonons, permittivity and Born charges with their ground state (10 atoms, 5×5×5 k-mesh, further k-points of its own for the field's response): 1.7 min on 4 vCPUs (Intel Xeon 6975P-C).", "pydefect, finite-size charge corrections, 13 runs: 2 to 3 s each on 4 vCPUs (AMD EPYC), summing to 27 s.", "Its runs, timed or not, include those on the perfect crystal, and any on an element, but not those behind its hull of competing phases."]}}